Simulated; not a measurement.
{"formula": "Ba3ZnIn3", "space_group": "C2/m", "property": "relaxed structure and formation energy", "method": {"name": "r²SCAN", "program": "dft", "known_error": "On alloys and other crystals with few anions or none in our tests, it missed measured formation enthalpies by 0.05 eV per atom and volumes by 1.5% on average. Its competing phases and elements may have used any of our builds. Put on one zero, their energies agreed within 0.13 meV per atom in nine of ten, but about one magnetic run in fifty ended in another state."}, "notes": ["A learned potential took the relaxation's first steps, and DFT finished it. No distortion of lower symmetry was looked for, except any that an order of spins or orbitals brings, so the crystal may be unstable against one.", "The hull is built from a list of measured and predicted phases of these elements, in the same method. Most of those were relaxed by a learned potential and then loosely by DFT, which in a few left the potential's cell as it was.", "The states at the Fermi level are averaged over about 0.1 eV.", "A label such as Ba1 counts that element's sites, in the structure's order.", "The formation energy is relative to bcc Ba, hcp Zn and tetragonal In.", "Our list of phases has no other structure of this formula, so none was compared."], "structure": {"cell": {"a": 13.28, "b": 4.578, "c": 17.386, "beta": 107}, "sites": [["Ba", "4i", 0.0035, 0, 0.3911], ["Ba", "4i", 0.1163, 0, 0.9214], ["Ba", "4i", 0.2361, 0, 0.2378], ["Zn", "4i", 0.3019, 0, 0.6193], ["In", "4i", 0.3058, 0, 0.4615], ["In", "4i", 0.4025, 0, 0.921], ["In", "4i", 0.4756, 0, 0.7654]], "relaxed_in": "r²SCAN", "before_relaxation": {"source": "a calculated one from the Alexandria database", "space_group": "C2/m", "cell": {"a": 13.438, "b": 4.515, "c": 17.627, "beta": 106.84}, "sites": [["Ba", "4i", 0.0046, 0, 0.3907], ["Ba", "4i", 0.1181, 0, 0.9222], ["Ba", "4i", 0.237, 0, 0.2383], ["Zn", "4i", 0.3007, 0, 0.6208], ["In", "4i", 0.3105, 0, 0.4614], ["In", "4i", 0.402, 0, 0.9208], ["In", "4i", 0.4788, 0, 0.7668]]}}, "values": {"formation_energy_eV_per_atom": -0.491, "energy_above_hull_meV_per_atom": 40, "cohesive_energy_eV_per_atom": 2.6, "band_gap_eV": 0.0, "states_at_fermi_level_per_eV_per_atom": 0.52, "unenhanced_sommerfeld_coefficient_mJ_per_K2_per_mol_of_atoms": 1.23, "density_g_per_cm3": 5.4, "volume_Å3_per_atom": 36.1, "magnetic_order": "none", "dimensions_of_bonding": 3, "is_polar": false, "nearest_neighbours_Å": {"Zn–In": 2.76, "In–In": 3.13, "Ba–Zn": 3.5, "Ba–In": 3.61}, "neighbours": {"Ba1": "3 Zn (2 at 3.50 and 1 at 4.01 Å), 7 In at 3.63 to 3.94 Å and 3 Ba (1 at 3.82 and 2 at 4.41 Å)", "Ba2": "7 In at 3.62 to 3.80 Å and 8 Ba at 4.43 to 4.69 Å", "Ba3": "2 Zn at 3.52 Å, 6 In at 3.61 to 3.85 Å and 8 Ba at 4.41 to 4.69 Å", "Zn": "4 In (1 at 2.76, 2 at 2.84 and 1 at 2.89 Å) and 5 Ba (2 at 3.50, 2 at 3.52 and 1 at 4.01 Å)", "In1": "3 Zn (1 at 2.76 and 2 at 2.84 Å), 2 In at 3.22 Å and 6 Ba at 3.73 to 3.94 Å", "In2": "2 In at 3.13 and 3.18 Å (112° apart) and 7 Ba (2 at 3.63, 4 at 3.64 and 1 at 3.80 Å)", "In3": "1 Zn at 2.89 Å, 1 In at 3.13 Å (Zn–In–In 113°) and 7 Ba at 3.61 to 3.85 Å"}, "lowest_mixture_of_other_formulas": [{"formula": "BaIn", "space_group": "Cmcm", "share_of_atoms": 0.743, "formation_energy_eV_per_atom": -0.579, "structure_is_from": "the Materials Project"}, {"formula": "BaZn5", "space_group": "Cmcm", "share_of_atoms": 0.171, "formation_energy_eV_per_atom": -0.26, "structure_is_from": "the Materials Project"}, {"formula": "BaIn2", "space_group": "Imma", "share_of_atoms": 0.086, "formation_energy_eV_per_atom": -0.655, "structure_is_from": "the Materials Project"}], "energy_above_that_mixture_meV_per_atom": 40}, "notes_on_the_results": {"notes": ["The relaxed crystal is itself among the listed phases, one from Alexandria.", "No moments survive from a start with parallel spins."]}, "run_times": {"relaxation_and_ground_state": ["The learned potential PET-MAD, first guess at the structure, which DFT may not use (14 atoms): 15 s on 4 vCPUs (AMD EPYC).", "r²SCAN single point (14 atoms, 25 k-points, spin-polarised): 32 s on 4 vCPUs (AMD EPYC).", "r²SCAN single point, 2 runs (14 atoms, 80 k-points, light settings): 9 s and 16 s (spin-polarised) on 16 vCPUs (AMD EPYC).", "r²SCAN relaxation, 2 runs (14 atoms): 25 s (216 k-points, 2 steps) and 29 s (90 k-points, 7 steps) on 16 vCPUs (AMD EPYC).", "r²SCAN single point with band energies (14 atoms, 108 k-points, bands at 144 k-points): 37 s on 16 vCPUs (AMD EPYC).", "Together these used 34 vCPU-minutes."]}}